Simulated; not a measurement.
{"formula": "C8H15ClN2O", "space_group": "P-1", "property": "band gap", "method": {"name": "HSE06, without phonons or spin–orbit coupling, but for the values that name the coupling", "program": "dft", "known_error": "In our tests on crystals of molecules or rare-gas atoms, HSE06's gap was 2 to 4.6 eV narrower than our G₀W₀'s and 3.8 narrower than one measured band gap, though 0.3 above one edge of absorption."}, "notes": ["Coordinates of k are in the reciprocal axes of the conventional cell."], "structure": {"cell": {"a": 7.215, "b": 7.295, "c": 10.06, "alpha": 81.02, "beta": 73.85, "gamma": 66.68}, "sites": [["C", "2i", 0.1166, 0.1762, 0.1215], ["C", "2i", 0.1734, 0.8955, 0.7463], ["C", "2i", 0.2064, 0.6128, 0.1526], ["C", "2i", 0.2077, 0.6649, 0.453], ["C", "2i", 0.2571, 0.455, 0.2622], ["C", "2i", 0.2982, 0.296, 0.4659], ["C", "2i", 0.3284, 0.1622, 0.1288], ["C", "2i", 0.3385, 0.1575, 0.3755], ["H", "2i", 0.0124, 0.3324, 0.1098], ["H", "2i", 0.0383, 0.6707, 0.1604], ["H", "2i", 0.1355, 0.0983, 0.0306], ["H", "2i", 0.1179, 0.7915, 0.3949], ["H", "2i", 0.18, 0.9725, 0.8293], ["H", "2i", 0.1235, 0.6622, 0.5609], ["H", "2i", 0.2258, 0.9666, 0.6474], ["H", "2i", 0.2747, 0.7373, 0.7511], ["H", "2i", 0.2535, 0.7332, 0.1633], ["H", "2i", 0.2847, 0.552, 0.0504], ["H", "2i", 0.3009, 0.2859, 0.5742], ["H", "2i", 0.3567, 0.6761, 0.4455], ["H", "2i", 0.3851, -0.0027, 0.3853], ["H", "2i", 0.3948, 0.2338, 0.0347], ["H", "2i", 0.4317, 0.0065, 0.1399], ["O", "2i", 0.033, 0.0846, 0.2455], ["N", "2i", 0.2472, 0.4792, 0.3939], ["N", "2i", 0.3134, 0.2582, 0.2502], ["Cl", "2i", 0.3356, 0.3432, 0.7887]], "relaxed_in": "r²SCAN+rVV10", "starting_structure": "a measured one from the Crystallography Open Database"}, "values": {"band_gap_eV": 5.36, "gap_type": "indirect", "valence_top_at": "zone-boundary point k = (0.5, 0, 0.5)", "conduction_bottom_at": "zone-boundary point k = (0, 0.5, 0.5)", "least_direct_gap_eV": 5.42, "least_direct_gap_at": "zone-boundary point k = (0, 0.5, 0.5)", "band_gap_with_spin_orbit_eV": 5.36}, "ground_state": {"method": "r²SCAN+rVV10", "program": "dft", "energy_above_hull_meV_per_atom": 173, "band_gap_eV": 4.33, "magnetic_order": "none"}, "notes_on_the_results": {"notes": ["Spin–orbit coupling doesn't change the gap in r²SCAN on this structure, and so is taken not to change HSE06's.", "The remaining notes are on the crystal's structure and ground state.", "Its volume ends 6% smaller than in the measured structure from which it began. The calculation leaves out thermal and zero-point expansion."]}, "run_times": {"this_property": ["HSE06 single point with band energies (54 atoms, 12 k-points, bands at 6 k-points): 25 s on 16 vCPUs (AMD EPYC).", "r²SCAN single point, 2 runs (54 atoms): 7 s (24 k-points) and 14 s (90 k-points) on 16 vCPUs (AMD EPYC).", "r²SCAN single point with band energies, 2 runs (54 atoms, 24 k-points): 12 s (bands at 53 k-points) and 19 s (bands at 87 k-points) on 16 vCPUs (AMD EPYC).", "r²SCAN+SOC single point with band energies (54 atoms, 24 k-points, with a search for the band edges over many further k-points): 21 s on 16 vCPUs (AMD EPYC).", "Together these used 26 vCPU-minutes.", "Of these, the runs added for a study of the band edges with spin–orbit coupling (methods run: r²SCAN, r²SCAN+SOC) used 19 vCPU-minutes.", "A calculation may also rest on runs that weren't added for it."]}}